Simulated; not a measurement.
{"material": "amorphous SiO₂/largely crystalline HfO₂ with an oxide layer of 50% B and 50% In", "family": "dipole layers between amorphous silica and largely crystalline hafnia", "design": {"dopant": "B", "codopant": "In", "share": 50}, "added_cations_1e14_per_cm2": {"B": 3.63, "In": 3.63}, "method": "Learned potentials made this structure. NEP89 quenched the two films, and PET-MAD relaxed them, and then, with every mass set to 25 u, melted the middle of the stack at 5000 K, held it at 3200 K for 4.5 ps, cooled it to 1400 K in 9 ps and then to 100 K, and relaxed it. r²SCAN at 500 eV (PAW, Γ point, dipole correction) then relaxed it for up to 12 steps, towards 0.12 eV/Å. Atoms tagged 0 stayed where the potentials put them, and those tagged 2 moved as one body. The undoped stacks' and crystalline oxides' values were calculated beforehand in the DFT code, with the same PAW files. A threshold shift is the vacuum step of a blank, which is the same stack with a layer of HfO₂, less this stack's.", "check_against_measurements": "This method missed its check: for six elements, differences between mean shifts were 0.32 V off, where 0.25 was allowed and predicting no change gives 0.44. That supports a large change's direction, and not its size. The other quantities are unchecked. No measured shift was compared for B. No measured shift was compared for In.", "limits": "There is no silicon channel, gate metal or fixed charge, and the layer was put at the interface by hand. The potentials have no explicit long-range electrostatics. PET-MAD's energies favour large dipoles more than r²SCAN's do, so it probably exaggerates differences between layers. The slab's free faces can set its gap. The melt's height is fixed by an assumed volume for each oxide, which the added thickness mostly repeats.", "note": "This is one small glass. Its step scatters from glass to glass by 0.6 to 1.2 V, depending on the layer, so only the mean of many is a prediction. A state's shares are as the DFT code divides it among the atoms, and another division would give other shares.", "zero_of_the_shifts": "The blank only adds HfO₂ to HfO₂, which should shift nothing, yet its vacuum step lies 0.26 ± 0.05 V from that of the stack with no layer, for an unknown cause. So the zero of these shifts is unsure by about that much, and those from the blank were mostly more negative than the measured ones. This layer's mean shift is negative from the blank and positive from the stack with no layer, so the calculation doesn't show which way it moves a threshold.", "threshold_shift_of_all_cells_V": {"mean": -0.071, "standard_error": 0.074, "cells": 126, "mean_from_the_stack_with_no_layer": 0.189}, "r2SCAN": {"vacuum_step_hafnia_less_silica_eV": -1.646, "slab_gap_eV": 2.837, "highest_filled_state_shares": {"O": 0.94, "Si": 0.0, "Hf": 0.01, "In": 0.04, "B": 0.0}, "lowest_empty_state_shares": {"O": 0.46, "Si": 0.0, "Hf": 0.18, "In": 0.35, "B": 0.0}, "threshold_shift_V": -0.056, "largest_force_left_eV_per_angstrom": 0.095, "dopants": {"B": {"effective_coordination_number": 3.19, "oxygen_bond_angstrom": 1.401, "share_of_its_oxygens_on_Si": 0.18, "share_of_its_oxygens_on_Hf": 0.73}, "In": {"effective_coordination_number": 4.46, "oxygen_bond_angstrom": 2.111, "share_of_its_oxygens_on_Si": 0.18, "share_of_its_oxygens_on_Hf": 0.88}}, "Si_O_Si_bridges": 44, "oxygens_on_one_Si": 8, "O_O_bonds": 0}, "structure_from_the_learned_potentials": {"cell_angstrom": [10.5, 10.5, 29.0], "elements": "O O O O O Si Si Si Si O Si Si O O O O O O O O Si Si O O Si Si O O O O Si O O Si Si O O Si O O Si Si Si Si O Si O O O O O O Si Si O O O Si O O O O O Si O O O O O Si O O Hf O Hf Hf Hf Hf O O O O O O O O O O O Hf O O O O O O O O O O O O O O Hf Hf Hf O O O O O Hf Hf Hf O O O O O Hf Hf Hf Hf Hf Hf O Hf O Hf Hf O O O O O Hf Hf O O Hf O O O O O O In O O O In B O O B O B O In B O In O", "tags": "01101001111001001110010101100011110000111111101110000111000000000011100122111121112121122122212112121221121221212121121212212222112211112122211211111111111111111111", "positions_angstrom": [[1.5, 6.109, 8.728], [0.694, 1.712, 14.31], [9.716, 0.42, 9.762], [9.453, 1.032, 5.401], [0.722, 10.034, 11.705], [4.208, 8.184, 6.406], [9.647, 2.476, 6.196], [8.538, 7.19, 10.881], [0.755, 10.332, 10.145], [4.256, 9.6, 10.885], [7.406, 4.553, 9.735], [3.072, 6.487, 8.595], [7.533, 4.379, 8.097], [8.647, 6.554, 12.345], [8.498, 3.562, 5.782], [2.8, 2.696, 7.72], [4.236, 3.969, 12.342], [9.574, 3.38, 13.083], [5.529, 7.384, 11.684], [9.347, 2.106, 7.759], [7.524, 4.675, 6.511], [0.37, 3.319, 14.117], [7.769, 8.031, 7.84], [3.651, 6.174, 13.398], [6.704, 9.218, 7.87], [0.44, 7.395, 8.985], [6.624, 0.329, 10.606], [3.265, 4.152, 5.636], [8.193, 6.123, 6.126], [9.105, 8.671, 5.6], [3.316, 4.58, 13.541], [6.156, 6.698, 14.179], [1.912, 1.025, 9.85], [5.443, 3.207, 11.598], [9.963, 10.041, 5.912], [0.976, 9.902, 5.393], [5.645, 8.907, 6.685], [2.952, 1.328, 8.585], [4.696, 1.797, 11.247], [1.711, 4.128, 13.522], [7.724, 10.31, 11.686], [4.847, 8.136, 10.392], [8.416, 2.8, 12.048], [4.909, 7.214, 13.204], [9.985, 7.014, 10.208], [2.338, 2.895, 6.164], [3.97, 4.006, 14.928], [3.755, 6.984, 9.995], [7.567, 6.154, 10.044], [3.351, 7.867, 7.759], [0.69, 3.065, 6.031], [9.98, 10.101, 7.535], [4.397, 5.188, 6.274], [5.005, 0.46, 10.393], [5.852, 8.69, 9.213], [6.823, 2.984, 12.494], [5.934, 4.643, 6.071], [2.359, 10.478, 6.008], [3.961, 5.355, 7.842], [3.424, 9.337, 5.586], [2.252, 0.192, 7.64], [2.692, 1.472, 5.413], [4.458, 0.77, 8.848], [8.807, 7.499, 6.733], [10.143, 7.243, 7.596], [4.354, 6.725, 5.659], [1.029, 8.875, 9.363], [8.474, 3.614, 10.605], [5.94, 4.009, 10.255], [9.003, 0.622, 8.316], [7.481, 0.161, 7.886], [3.937, 3.593, 19.346], [3.857, 5.059, 23.178], [5.007, 3.308, 23.603], [7.698, 8.47, 19.424], [2.869, 1.592, 19.496], [8.954, 9.243, 16.427], [4.208, 10.056, 14.954], [10.257, 3.318, 23.607], [1.307, 0.078, 19.923], [4.048, 0.08, 19.55], [7.388, 8.104, 17.501], [2.565, 3.316, 23.554], [8.903, 6.115, 15.437], [5.327, 5.06, 21.789], [6.848, 1.256, 17.412], [9.564, 7.581, 19.517], [5.326, 8.561, 21.787], [10.253, 10.317, 23.602], [0.386, 9.249, 18.77], [7.811, 10.315, 23.552], [7.853, 8.565, 21.595], [5.328, 1.563, 21.784], [3.316, 10.388, 16.729], [2.562, 10.313, 23.55], [9.248, 2.299, 18.718], [5.89, 5.426, 17.442], [2.606, 1.568, 21.594], [6.136, 0.44, 15.226], [2.604, 8.567, 21.59], [0.52, 10.111, 16.872], [5.004, 10.312, 23.599], [5.002, 6.81, 23.602], [9.773, 8.574, 14.477], [2.561, 5.085, 19.397], [1.192, 10.318, 22.076], [0.259, 3.373, 18.178], [7.855, 5.064, 21.597], [10.253, 6.814, 23.603], [4.027, 6.466, 19.468], [7.81, 6.818, 23.553], [7.283, 8.815, 15.188], [6.446, 3.312, 22.077], [7.525, 1.564, 19.263], [1.195, 3.318, 22.079], [2.179, 8.363, 18.355], [6.583, 6.814, 19.945], [7.857, 1.567, 21.596], [6.789, 10.235, 19.955], [7.814, 3.315, 23.554], [0.194, 5.911, 16.353], [3.855, 8.561, 23.175], [9.105, 8.564, 23.18], [5.682, 5.054, 19.268], [6.441, 6.811, 22.078], [9.108, 5.064, 23.181], [2.561, 6.816, 23.546], [3.86, 1.561, 23.178], [1.01, 6.44, 19.911], [8.24, 7.273, 14.078], [6.443, 10.313, 22.077], [0.076, 8.567, 21.79], [3.684, 1.64, 14.712], [6.605, 3.271, 19.847], [4.169, 8.201, 16.126], [8.966, 9.912, 18.477], [9.109, 1.567, 23.182], [2.081, 8.482, 16.311], [0.078, 1.57, 21.791], [2.606, 5.062, 21.592], [1.19, 6.816, 22.074], [0.113, 3.855, 15.674], [1.653, 4.924, 17.652], [0.076, 5.066, 21.788], [2.064, 9.762, 14.628], [1.681, 6.738, 15.469], [9.838, 5.377, 18.476], [5.904, 7.124, 16.319], [7.178, 10.004, 13.178], [1.286, 3.384, 19.924], [8.568, 0.282, 15.114], [1.84, 1.127, 15.962], [7.365, 10.194, 14.602], [1.762, 2.068, 17.799], [10.436, 7.819, 17.103], [4.374, 2.726, 15.197], [8.671, 1.158, 11.984], [10.253, 6.398, 19.301], [5.439, 2.559, 16.052], [3.735, 8.576, 19.697], [6.185, 1.433, 16.264], [8.226, 8.83, 11.094], [0.204, 10.223, 13.606], [4.487, 8.714, 13.566]]}, "structure_after_r2SCAN": {"cell_angstrom": [10.5, 10.5, 29.0], "elements": "O O O O O Si Si Si Si O Si Si O O O O O O O O Si Si O O Si Si O O O O Si O O Si Si O O Si O O Si Si Si Si O Si O O O O O O Si Si O O O Si O O O O O Si O O O O O Si O O Hf O Hf Hf Hf Hf O O O O O O O O O O O Hf O O O O O O O O O O O O O O Hf Hf Hf O O O O O Hf Hf Hf O O O O O Hf Hf Hf Hf Hf Hf O Hf O Hf Hf O O O O O Hf Hf O O Hf O O O O O O In O O O In B O O B O B O In B O In O", "tags": "01101001111001001110010101100011110000111111101110000111000000000011100122111121112121122122212112121221121221212121121212212222112211112122211211111111111111111111", "positions_angstrom": [[1.5, 6.109, 8.728], [0.54, 1.814, 14.271], [9.705, 0.417, 9.764], [9.453, 1.032, 5.401], [0.721, 10.05, 11.694], [4.208, 8.184, 6.406], [9.647, 2.476, 6.196], [8.502, 7.206, 10.866], [0.752, 10.335, 10.133], [4.229, 9.623, 10.857], [7.35, 4.583, 9.717], [3.072, 6.487, 8.595], [7.533, 4.379, 8.097], [8.565, 6.556, 12.326], [8.498, 3.562, 5.782], [2.8, 2.696, 7.72], [4.137, 4.006, 12.295], [9.441, 3.466, 13.042], [5.495, 7.44, 11.68], [9.347, 2.106, 7.759], [7.524, 4.675, 6.511], [0.24, 3.418, 14.054], [7.769, 8.031, 7.84], [3.506, 6.246, 13.272], [6.704, 9.218, 7.87], [0.434, 7.394, 8.989], [6.601, 0.367, 10.554], [3.265, 4.152, 5.636], [8.193, 6.123, 6.126], [9.105, 8.671, 5.6], [3.178, 4.656, 13.447], [5.995, 6.759, 14.14], [1.906, 1.029, 9.842], [5.361, 3.254, 11.566], [9.963, 10.041, 5.912], [0.976, 9.902, 5.393], [5.645, 8.907, 6.685], [2.952, 1.328, 8.585], [4.651, 1.823, 11.229], [1.575, 4.206, 13.425], [7.668, 10.35, 11.661], [4.826, 8.165, 10.369], [8.32, 2.84, 12.019], [4.771, 7.282, 13.152], [9.952, 7.039, 10.203], [2.338, 2.895, 6.164], [3.794, 4.119, 14.859], [3.749, 6.992, 9.991], [7.521, 6.183, 10.02], [3.351, 7.867, 7.759], [0.69, 3.065, 6.031], [9.98, 10.101, 7.535], [4.397, 5.188, 6.274], [4.982, 0.485, 10.387], [5.856, 8.691, 9.212], [6.734, 3.024, 12.465], [5.934, 4.643, 6.071], [2.359, 10.478, 6.008], [3.961, 5.355, 7.842], [3.424, 9.337, 5.586], [2.252, 0.192, 7.64], [2.692, 1.472, 5.413], [4.458, 0.77, 8.848], [8.807, 7.499, 6.733], [10.143, 7.243, 7.596], [4.354, 6.725, 5.659], [1.028, 8.874, 9.362], [8.402, 3.628, 10.574], [5.875, 4.055, 10.23], [9.003, 0.622, 8.316], [7.481, 0.161, 7.886], [3.704, 3.773, 19.277], [3.617, 5.256, 23.078], [4.767, 3.505, 23.503], [7.482, 8.648, 19.336], [2.65, 1.786, 19.413], [8.767, 9.352, 16.362], [4.034, 10.154, 14.873], [10.017, 3.515, 23.507], [1.079, 0.258, 19.825], [3.826, 0.278, 19.498], [7.185, 8.251, 17.429], [2.325, 3.513, 23.454], [8.688, 6.293, 15.387], [5.087, 5.257, 21.689], [6.657, 1.377, 17.329], [9.306, 7.704, 19.44], [5.086, 8.758, 21.686], [10.013, 10.514, 23.502], [0.197, 9.371, 18.715], [7.571, 10.512, 23.452], [7.613, 8.762, 21.495], [5.088, 1.76, 21.684], [3.176, 10.508, 16.661], [2.322, 10.51, 23.449], [9.036, 2.448, 18.648], [5.68, 5.585, 17.382], [2.366, 1.765, 21.494], [5.962, 0.561, 15.137], [2.364, 8.764, 21.49], [0.359, 10.224, 16.808], [4.764, 10.509, 23.499], [4.762, 7.007, 23.502], [9.595, 8.7, 14.402], [2.333, 5.265, 19.305], [0.952, 10.515, 21.976], [0.032, 3.526, 18.082], [7.615, 5.261, 21.497], [10.013, 7.011, 23.503], [3.792, 6.64, 19.388], [7.57, 7.015, 23.452], [7.09, 8.924, 15.124], [6.205, 3.509, 21.977], [7.301, 1.742, 19.176], [0.955, 3.515, 21.978], [1.993, 8.516, 18.288], [6.326, 7.02, 19.855], [7.617, 1.764, 21.496], [6.563, 10.42, 19.859], [7.574, 3.512, 23.454], [0.003, 6.055, 16.253], [3.614, 8.758, 23.075], [8.865, 8.762, 23.08], [5.458, 5.229, 19.199], [6.201, 7.008, 21.978], [8.868, 5.261, 23.081], [2.32, 7.014, 23.445], [3.62, 1.758, 23.078], [0.778, 6.626, 19.814], [8.058, 7.396, 13.982], [6.203, 10.51, 21.977], [-0.164, 8.764, 21.69], [3.51, 1.75, 14.634], [6.378, 3.448, 19.754], [3.969, 8.302, 16.046], [8.785, 10.044, 18.403], [8.868, 1.764, 23.081], [1.899, 8.598, 16.238], [-0.162, 1.767, 21.691], [2.366, 5.259, 21.492], [0.95, 7.013, 21.974], [-0.053, 3.995, 15.582], [1.429, 5.098, 17.565], [-0.164, 5.263, 21.688], [1.913, 9.86, 14.561], [1.474, 6.874, 15.357], [9.618, 5.499, 18.412], [5.734, 7.256, 16.232], [7.041, 10.093, 13.123], [1.049, 3.561, 19.83], [8.386, 0.392, 15.078], [1.686, 1.238, 15.92], [7.191, 10.305, 14.553], [1.565, 2.243, 17.709], [10.263, 7.937, 17.049], [4.194, 2.836, 15.12], [8.619, 1.2, 11.969], [10.013, 6.539, 19.214], [5.262, 2.677, 15.97], [3.56, 8.763, 19.598], [6.004, 1.549, 16.174], [8.186, 8.852, 11.123], [0.068, 10.328, 13.541], [4.349, 8.784, 13.509]]}, "run_times": ["melt and quench of 2 cells with the learned potential PET-MAD, 64 runs (164 atoms): 2,041 to 6,182 s each on 4 vCPUs (AMD EPYC, Intel Xeon).", "r²SCAN relaxation, 128 runs (164 atoms): 115 to 1,090 s each on 16 vCPUs (AMD EPYC, Intel Xeon).", "HSE06 single point, 4 runs (164 atoms): 442 to 849 s each on 16 vCPUs (AMD EPYC, Intel Xeon)."]}